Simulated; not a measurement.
{"material": "A free film of polar orthorhombic (Pca2₁) ZrO2 with (101) faces, 12 layers of cations thick, at its crystal's own lattice, with 3 × (H2O taken up) on each face of the cell, with 1 × (H⁺ taken off on the polarisation's positive face and H⁺ added on its negative one) in the cell", "series": ["A free film of polar orthorhombic (Pca2₁) ZrO2 with (101) faces, at its crystal's own lattice, with 3 × (H2O taken up) on each face of the cell, with 1 × (H⁺ taken off on the polarisation's positive face and H⁺ added on its negative one) in the cell. What changes is the thickness.", "A free film of a compound in the phase polar orthorhombic (Pca2₁) with (101) faces, 12 layers of cations thick, at its crystal's own lattice, with 3 × (H2O taken up) on each face of the cell, with 1 × (H⁺ taken off on the polarisation's positive face and H⁺ added on its negative one) in the cell. What changes is the compound."], "method": "Plane-wave PAW DFT in VASP 6.6.1, with static nuclei and a 600 eV cutoff, on a neutral periodic film of Zr24O54H12 with 14 Å of vacuum and a dipole correction. It was cut from the crystal's r²SCAN+rVV10 structure (indexed on a cell of 5.273, 5.062 and 5.085 Å at 90.0°, 90.0° and 90.0°), with a face of 5.062 × 7.325 Å at 90.0°. Energies are on a 2×1 k-mesh that is shifted off Γ. Levels are on a 2×2 one with Γ, which can miss a band's edge, and so are HSE06's energies, as differences from r²SCAN+rVV10's. One-shot HSE06 is HSE06's energy and levels on r²SCAN+rVV10's orbitals, without self-consistency. There is no vibrational energy, substrate or electrode. The learned potential PET-MAD, with an electrostatic term of ours, relaxed 1311 arrangements of a face on 1 cut of the crystal, with the inside held, and then 48 whole films. It also relaxed 4 starts made from the forms that like films take at another thickness or strain, in a smaller cell or in a like compound. With steps from PET-MAD, r²SCAN+rVV10 relaxed 6 structures, and this is the lowest that keeps the phase. The others ended +0.00, +0.08, +0.14, +0.14 and +0.19 eV from it. No larger cell was searched, and no other phase unless this film or a like one fell into it. Every atom was free, with no symmetry. The other functionals' values are single points on that structure and on its crystal's. By our own marks, a film keeps its phase if at most a twentieth of its middle layers' bonds break, as few are new, and as vectors they lie within 0.35 Å of the crystal's on average. A bond that moves by over 1.2 Å counts as broken.", "known_errors": ["We have no measured energy for this sort of ending.", "The crystals' ionisation energies in HSE06, one-shot or self-consistent, against 9 from photoemission on oxides and GaN: 7% off on average (our mark is 10%), and 3 are too large in size; the changes between them are 71% off (mark 50%), and 24 of 27 go the right way. This missed our marks.", "A search with twice the effort, from another seed, found a lower form, by over 0.02 J/m², in 3 of 34 films with an ending or moved ions that keep their phase. The largest gain was 0.09 J/m², or 8% of their mean surface energy.", "The records give the forms so found, but a film with no such start may have missed as much.", "With hydrogen on the faces, the levels depend on which of several nearly tied arrangements is lowest. In 33 of our first 94 watered films with several forms, those within 0.1 eV of each other differed by over 0.5 eV in the vacuum's step, and by up to 1.9 eV, or 30% of an ionisation energy.", "In PBEsol, Quantum ESPRESSO's energies for each area differ from VASP's by 1.1% on average, in 82 of our bare films.", "On average over the 319 of our bare ZrO2 films that had both, one-shot HSE06 differs from self-consistent HSE06 by 0.2% in the energy for each area, +0.05 eV (+0.6%) in the ionisation energy and +0.12 eV (+2.4%) in the gap."], "doubts": ["Some of these results are doubtful; see the notes after them."], "thickness_at_the_crystal's_density_nm": 2.2, "r²SCAN+rVV10_phase": "Of the 81 bonds that its middle has as cut, it has broken 0, and it has made 0 new. As vectors they lie 0.02 Å from the crystal's. The coordination there is 6.8. So it keeps its phase.", "energies": {"about": "The film's energy over that of its crystal and the gases, for the area of its two faces, so it's their mean. The cell takes up 6 H2O, as free molecules at 0 K.", "surface_energy_J_per_m2": {"r²SCAN+rVV10": -0.104, "r²SCAN": -0.148, "PBEsol": -0.195, "LDA": -0.459, "one-shot HSE06": -0.023}, "the_compound's_usual_phase": "monoclinic (P2₁/c)", "the_film's_energy_over_that_phase's_crystal_and_the_gases_meV_per_cation": {"r²SCAN+rVV10": 14.7, "r²SCAN": 21.5, "PBEsol": 14.7, "LDA": -48.4, "one-shot HSE06": 58.0}, "its_own_crystal's_part_of_that_meV_per_cation": {"r²SCAN+rVV10": 34.8, "r²SCAN": 50.0, "PBEsol": 52.3, "LDA": 40.1, "one-shot HSE06": 62.4}, "coverage": "8.09 × (H2O taken up) per nm²", "energy_of_the_change_from_the_bare_film_eV": {"for": "the whole cell", "r²SCAN+rVV10": -9.322, "r²SCAN": -8.462, "PBEsol": -8.057, "LDA": -10.145, "one-shot HSE06": -7.3, "methods_agree_on_the_sign": "yes"}}, "r²SCAN+rVV10_stress": {"about": "The film's stress beyond its crystal's, as the mean of its two faces. It's positive where a face would shrink, and x is along the cell's first axis.", "surface_stress_N_per_m": {"xx": 0.67, "yy": 0.59, "xy": -0.82}}, "r²SCAN+rVV10_polarisation": {"the_crystal's_bound_charge_by_formal_charges": "0.91 e on each face of the cell (39 μC/cm²), positive on the bottom", "opposite_charge_of_the_moved_ions_e": 1, "cations'_mean_shift_against_the_anions_along_x_y_and_the_normal_A": {"in_the_crystal": [0.0, -0.201, -0.208], "in_the_film's_middle": [0.001, -0.207, -0.224]}, "about_that_shift": "The film's is the crystal's, plus the mean change in each middle cation's offset from the centre of the 8 anions that are its nearest in the unstrained crystal.", "that_shift_in_the_middle_along_the_crystal's_as_percent_of_it": 105}, "levels_eV": {"the_top's_vacuum_over_the_bottom's": {"r²SCAN+rVV10": -0.13, "r²SCAN": -0.14, "PBEsol": -0.1, "LDA": -0.08}, "about_the_edges": "Against the vacuum beside each face. The film's own edges are its last filled and first empty levels, wherever in the film they lie. The crystal's edges are those of the bulk, placed by the mean potential at the middle layers' cations, so they leave out surface states and confinement.", "the_film's_own_edges": {"r²SCAN+rVV10": {"top": {"ionisation_energy": 5.39, "electron_affinity": 1.2}, "bottom": {"ionisation_energy": 5.53, "electron_affinity": 1.34}, "gap": 4.19}, "one-shot HSE06": {"top": {"ionisation_energy": 6.13, "electron_affinity": 0.75}, "bottom": {"ionisation_energy": 6.27, "electron_affinity": 0.89}, "gap": 5.38}}, "the_crystal's_edges": {"r²SCAN+rVV10": {"top": {"ionisation_energy": 5.38, "electron_affinity": 1.0}, "bottom": {"ionisation_energy": 5.52, "electron_affinity": 1.14}, "gap": 4.38}, "one-shot HSE06": {"top": {"ionisation_energy": 6.12, "electron_affinity": 0.52}, "bottom": {"ionisation_energy": 6.27, "electron_affinity": 0.66}, "gap": 5.6}}}, "r²SCAN+rVV10_structure": {"about": "Coordinations are Hoppe's effective ones, with their weighted bond lengths. An anion's charge is Bader's, with its hydrogens'. A face's anions are those down to 1.2 Å under its outer layer of cations.", "space_group_within_0.05_A": "P1", "its_cut_leaves_two_like_faces": false, "the_crystal": {"coordination": 6.8, "bond_A": 2.148, "bader_charge_e": 2.68, "anions": ["4 O on 3 cations at 2.12 Å, -1.33 e", "4 O on 4 cations at 2.19 Å, -1.35 e"]}, "layers_of_cations_from_the_top": {"coordination": [6.4, 6.6, 6.7, 6.8, 6.8, 6.8, 6.8, 6.8, 6.8, 6.8, 7.0, 6.0], "bond_A": [2.138, 2.143, 2.146, 2.148, 2.148, 2.148, 2.148, 2.149, 2.15, 2.148, 2.177, 2.113], "bader_charge_e": [2.68, 2.68, 2.68, 2.68, 2.68, 2.68, 2.68, 2.68, 2.68, 2.68, 2.68, 2.68]}, "spacings_between_them_A": [1.817, 1.825, 1.836, 1.829, 1.829, 1.828, 1.826, 1.836, 1.791, 1.912, 1.654], "their_changes_from_the_crystal's_percent": [-0.7, -0.3, 0.3, 0.0, -0.1, -0.1, -0.2, 0.3, -2.1, 4.5, -9.6], "each_face's_anions_and_any_foreign_ones_inside": {"top": ["3 O on 3 cations at 2.12 Å, -1.31 e", "1 OH on 1 cation at 2.15 Å, -0.70 e", "2 OH on 2 cations at 2.24 Å, -0.71 e", "2 OH2 on 1 cation at 2.39 Å, +0.00 e"], "bottom": ["1 O on 2 cations at 2.01 Å, -1.28 e", "2 O on 3 cations at 2.12 Å, -1.33 e", "1 OH on 1 cation at 2.11 Å, -0.71 e", "1 OH on 2 cations at 2.29 Å, -0.71 e", "1 OH on 3 cations at 2.31 Å, -0.70 e", "1 OH2 on 1 cation at 2.29 Å, -0.01 e"]}, "cell_A": [[5.062, 0.0, 0.0], [0.0, 7.325, 0.0], [0.0, 0.0, 39.6]], "fractional_positions": {"H": "0.6087 0.1443 0.8231; 0.4902 0.6472 0.8114; 0.4878 0.9736 0.8043; 0.1348 0.2286 0.8003; 0.0315 0.4119 0.7836; 0.1194 0.9292 0.7739; 0.2068 0.6349 0.7695; 0.6637 0.8073 0.2242; 0.8256 0.2298 0.2201; 0.2422 0.8378 0.1896; 0.0808 0.0233 0.1840; 0.1136 0.5759 0.1769", "O": "0.4911 0.1108 0.8050; 0.9745 0.2992 0.7964; 0.4715 0.7410 0.7946; 0.9285 0.9335 0.7739; 0.0728 0.5679 0.7564; 0.5739 0.4399 0.7520; 0.4795 0.9637 0.7458; 0.0629 0.1953 0.7265; 0.4467 0.6946 0.7070; 0.9257 0.8119 0.7057; 0.5296 0.2167 0.7024; 0.9359 0.4546 0.6811; 0.5408 0.9526 0.6608; 0.0693 0.0758 0.6582; 0.4662 0.4736 0.6577; 0.0733 0.7147 0.6345; 0.4622 0.2131 0.6146; 0.9304 0.3388 0.6125; 0.5409 0.7306 0.6113; 0.9309 0.9740 0.5882; 0.5417 0.4716 0.5684; 0.0749 0.5971 0.5664; 0.4641 0.9899 0.5651; 0.0745 0.2330 0.5420; 0.4636 0.7311 0.5221; 0.9310 0.8563 0.5202; 0.5415 0.2485 0.5190; 0.9302 0.4922 0.4961; 0.5425 0.9900 0.4759; 0.0752 0.1157 0.4739; 0.4636 0.5072 0.4729; 0.0770 0.7515 0.4501; 0.4638 0.2491 0.4296; 0.9291 0.3767 0.4280; 0.5434 0.7657 0.4266; 0.9308 0.0099 0.4036; 0.5432 0.5082 0.3833; 0.0781 0.6383 0.3821; 0.4651 0.0247 0.3807; 0.0865 0.2719 0.3600; 0.4603 0.7687 0.3372; 0.9249 0.8981 0.3350; 0.5497 0.2815 0.3335; 0.9198 0.5349 0.3138; 0.0762 0.1772 0.2929; 0.5278 0.0263 0.2898; 0.4457 0.5424 0.2892; 0.0660 0.8118 0.2653; 0.8714 0.4865 0.2478; 0.3988 0.3018 0.2418; 0.5264 0.7981 0.2410; 0.8567 0.1256 0.2344; 0.2459 0.9783 0.1928; 0.2356 0.6336 0.1920", "Zr": "0.7251 0.1800 0.7524; 0.7048 0.7163 0.7494; 0.2739 0.4359 0.7087; 0.2624 0.9671 0.7013; 0.7378 0.6959 0.6621; 0.7350 0.2293 0.6557; 0.2707 0.9546 0.6152; 0.2706 0.4879 0.6099; 0.7358 0.2143 0.5692; 0.7358 0.7462 0.5636; 0.2704 0.4733 0.5231; 0.2700 0.0054 0.5173; 0.7360 0.7320 0.4769; 0.7356 0.2646 0.4711; 0.2706 0.9904 0.4308; 0.2703 0.5232 0.4251; 0.7357 0.2506 0.3844; 0.7360 0.7826 0.3787; 0.2691 0.5058 0.3391; 0.2700 0.0437 0.3336; 0.7322 0.7596 0.2930; 0.7239 0.3023 0.2831; 0.2523 0.0467 0.2491; 0.2379 0.5599 0.2435"}}, "notes_on_the_results": {"doubts": ["The bare film leaves this phase, so the energy of the change from it includes that, and is only rough. "]}, "run_times": ["a crystal's r²SCAN+rVV10 relaxation in VASP, with steps from PET-MAD, 2 runs (12 atoms): 274 to 1,361 s each on 16 vCPUs (AMD EPYC).", "a search of the faces with the learned potential PET-MAD, 5 runs (72 to 90 atoms): 429 to 983 s each on 16 vCPUs (AMD EPYC, Intel Xeon).", "a film's r²SCAN+rVV10 relaxation in VASP, with steps from PET-MAD, 33 runs (72 to 90 atoms): 659 to 6,492 s each on 16 vCPUs (AMD EPYC, Intel Xeon).", "a film's r²SCAN+rVV10 relaxation in VASP, with steps from PET-MAD (90 atoms): 1,110 s on 32 vCPUs (Intel Xeon).", "relaxations with the learned potential PET-MAD, 5 runs (72 to 90 atoms): 45 to 191 s each on 8 vCPUs (AMD EPYC).", "a film's single points in VASP, in r²SCAN+rVV10, r²SCAN, PBEsol and the LDA, with Bader's charges by critic2, 2 runs (72 to 90 atoms): 1,325 to 1,759 s each on 16 vCPUs (AMD EPYC).", "a film's one-shot HSE06 single point in VASP, after one in r²SCAN+rVV10 (90 atoms): 2,179 s on 32 vCPUs (Intel Xeon).", "a crystal's single points in VASP, in r²SCAN+rVV10, r²SCAN, PBEsol and the LDA, with Bader's charges by critic2 (12 atoms): 180 s on 8 vCPUs (AMD EPYC).", "a crystal's one-shot HSE06 single point in VASP, after one in r²SCAN+rVV10, 3 runs (12 atoms): 143 to 197 s each on 8 vCPUs (AMD EPYC, Intel Xeon).", "a crystal's single points in VASP, in r²SCAN+rVV10, r²SCAN, PBEsol and the LDA, with Bader's charges by critic2, 2 runs (12 atoms): 179 to 240 s each on 16 vCPUs (AMD EPYC).", "a film's one-shot HSE06 single point in VASP, after one in r²SCAN+rVV10 (72 atoms): 1,826 s on 16 vCPUs (Intel Xeon).", "a molecule's r²SCAN+rVV10 relaxation in VASP, and its single points in the other functionals (3 atoms): 457 s on 16 vCPUs (AMD EPYC)."]}